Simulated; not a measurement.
{"formula": "AcMgPtZn2", "space_group": "Imm2", "property": "plasma frequency and Fermi velocity", "method": {"name": "r²SCAN", "program": "The DFT code and BoltzTraP2 26.3.1", "known_error": "In our tests on 28 metals, its plasma frequencies missed the measured ones by 13% in the median and were mostly too high, most of all in the magnets Fe and FeSn, at 1.7 and 2.6 times the measured."}, "notes": ["BoltzTraP2 interpolated the bands from 306 irreducible k-points. The sums over the Fermi surface are at 300 K, without spin–orbit coupling. The plasma frequency is Drude's, unscreened. All electrons are taken to have one mean free path λ, which isn't calculated. Correlations that make electrons heavier are left out."], "structure": {"cell": {"a": 4.181, "b": 4.272, "c": 12.07}, "sites": [["Ac", "2a", 0, 0, 0], ["Mg", "2b", 0, 0.5, 0.2407], ["Pt", "2a", 0, 0, 0.6], ["Zn", "2a", 0, 0, 0.3814], ["Zn", "2b", 0, 0.5, 0.7423]], "relaxed_in": "r²SCAN", "starting_structure": "a calculated one from the Alexandria database"}, "values": {"plasma_frequency_eV": 5.27, "rms_fermi_velocity_1e5_m_per_s": 6.6, "resistivity_times_mean_free_path_1e-16_ohm_m2": 12.0, "lowest_plasma_frequency_eV": 4.84, "highest_plasma_frequency_eV": 5.54, "resistivity_times_mean_free_path_along_best_axis_1e-16_ohm_m2": 10.6, "resistivity_times_mean_free_path_along_worst_axis_1e-16_ohm_m2": 15.4}, "ground_state": {"method": "r²SCAN", "program": "dft", "energy_above_hull_meV_per_atom": 40, "magnetic_order": "none"}, "notes_on_the_results": {"notes": ["The plasma frequency is 5.54 eV along b, 5.42 along a and 4.84 along c, with a root mean square of 5.27.", "The resistivity times λ is 10.6 × 10⁻¹⁶ Ω m² along b, 11.2 along a and 15.4 along c, with a harmonic mean of 12.0."]}, "run_times": {"this_property": ["r²SCAN single point with band energies, 3 runs (5 atoms, 400 k-points): from 29 s (bands at 130 k-points) to 76 s (bands at 306 k-points) on 4 vCPUs (AMD EPYC), summing to 2.5 min.", "BoltzTraP2, band interpolation and Boltzmann transport, 2 runs (5 atoms, 5 bands): 9 s (130 irreducible k-points) and 10 s (306 irreducible k-points) on 4 vCPUs (Intel Xeon).", "Together these used 11 vCPU-minutes."]}}